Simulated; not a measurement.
{"formula": "LaNbN2", "space_group": "Pnma", "property": "band gap", "method": {"name": "HSE06, without phonons or spin–orbit coupling", "program": "dft", "known_error": "In our tests HSE06 closed several narrow gaps, of up to 0.3 eV, and an optical one of 0.75 eV. A zero can also be false where the real crystal has a lower symmetry."}, "notes": ["The calculation keeps the crystal's symmetry, so it could miss a gap that needs orbitals or charges to order, or atoms to pair."], "values": {"band_gap_eV": 0.0}, "structure": {"cell": {"a": 5.901, "b": 3.451, "c": 11.101}, "sites": [["La", "4c", 0.0789, 0.25, 0.1375], ["Nb", "4c", 0.4235, 0.25, 0.8914], ["N", "4c", 0.1652, 0.25, 0.7517], ["N", "4c", 0.2119, 0.25, 0.4823]], "relaxed_in": "r²SCAN", "starting_structure": "a calculated one from the Alexandria database"}, "ground_state": {"method": "r²SCAN", "program": "dft", "energy_above_hull_meV_per_atom": 11, "band_gap_eV": 0.0, "magnetic_order": "none"}, "run_times": {"this_property": ["HSE06 single point with band energies (16 atoms, 64 k-points, bands at 8 k-points): 3.7 min on 16 vCPUs (AMD EPYC).", "HSE06 single point (16 atoms, 64 k-points): 71 s on 16 vCPUs (AMD EPYC).", "Together these used 78 vCPU-minutes."]}}